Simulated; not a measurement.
{"molecule": "LaH", "what": "How lanthanum monohydride ionises, takes up an electron and breaks into ions, in the gas", "formula": "HLa", "about": "Each species is calculated as one molecule in vacuum, in its lowest form found. Molecules are chosen to fill series, and some have never been made.", "series": ["The ions of MH, in the gas", "The ions of LaX, in the gas", "The ions of LaHₙ, in the gas", "Ions by the loss of H from MH, in the gas", "Ions by the loss of X from LaX, in the gas", "Ions by the loss of H from LaHₙ, in the gas"], "method": {"program": "PySCF 2.15.1, with density fitting. Our own code converges most of its orbitals, by direct minimisation, moves the atoms, and does some of its sums in a faster order.", "structures": "Relaxed in ωB97X-D3(BJ) and def2-TZVP (def2-SVP on C and H past 12 atoms), with core potentials beyond Kr, and with diffuse s and p functions for an anion. Differences of its forces gave the harmonic vibrations. Hirshfeld's charges and spins rest on spherical, spin-restricted Hartree–Fock atoms in their ground configurations, with fractional fillings.", "search": "A neutral's shapes, conformers and spins were searched with the learned potential OrbMol-v2, and then with DFT. Each ion was relaxed in its likely spins, first in def2-SVP, from the neutral's structure, from forms that the potential proposed and, with up to 8 atoms, from stretched and bent ones. It's the lowest form that any start reached, even if its bonds changed. Other isomers weren't searched for, and may lie lower.", "energies": "Differences of single points on those structures, with all electrons and scalar relativity (X2C), in x2c-TZVPPall with diffuse s, p and d functions (on H, x2c-TZVPall with a diffuse s). Each electronic state is the lowest found in ωB97X-D3(BJ), and the other methods start from it. Open shells are unrestricted, and so is a singlet where that was found to lower it. The main method is ωB97M-V, whose VV10 term is added after convergence, and B2GP-PLYP is a double hybrid. Each species has the spin that is lowest in ωB97M-V, unless all three other functionals put another lower. PBE0, and r²SCAN more so, tend to spread a hole or an extra electron too widely, which makes such ions too stable. An anion counts only if it holds its electron, in ωB97M-V and at its own structure, since the energy of one that doesn't depends on the basis.", "CCSD(T)": "On BHandHLYP's determinant of the same state, in x2c-QZVPPall with diffuse s to f functions (on H, x2c-TZVPPall with diffuse s and p). The empty orbitals are cut to the natural ones with fillings over about 10⁻⁴, and MP2 adds the rest. The valence is correlated, with the outer core of groups 1 to 12 and the filled d shell of groups 13 and 14. It isn't extrapolated to a complete basis.", "shared_terms": "Every method's value includes the same spin–orbit shift, from two-component X2C with Boettger's screening, in a split-valence basis, with 30% exact and 70% non-collinear Slater exchange, whose spin part is scaled where a transition metal's spin would otherwise change. In tests that scaling itself lowered a state by up to 0.14 eV (2% of an ionisation energy), and which states had it isn't recorded. The shift can also miss much of a degenerate level's lowering, which matters most in small radicals of heavy metals. Adiabatic values and thresholds are for 0 K, with the same unscaled zero-point energies. Vertical ones have none. An affinity is positive where the anion lies below the neutral."}, "checks_against_measurements": ["On 24 measured vertical ionisation energies of transition metals' compounds (d⁰ and d¹⁰ halides and oxides, metallocenes and two carbonyls), ωB97M-V is off by a mean of 0.22 eV (2.3%), which passes the limit of 5% that was set beforehand, as do its trends. It had no case like this one, so this counts as unchecked.", "On 23 measured adiabatic ionisation energies of transition metals' compounds (small oxides, carbonyls, Cp compounds and three monofluorides), ωB97M-V is off by a mean of 0.22 eV (2.9%), which passes the limit of 5% that was set beforehand, as do its trends. It had no case like this one, so this counts as unchecked.", "On 36 measured adiabatic electron affinities of transition metals' compounds (mostly oxides and carbonyls, with only two halides), ωB97M-V is off by a mean of 0.20 eV (9.8%), which passes the limit of 12% that was set beforehand, as do its trends. It had no case like this one, so this counts as unchecked.", "On 14 measured vertical detachment energies (two thirds of them of metal halides' closed-shell anions), ωB97M-V is off by a mean of 0.13 eV (2.7%), but that is too few to judge. It gave no value for 1 more. Its mean signed error is -2.0%, and its largest is 0.22 eV. Its differences between related molecules are 17% off, and 5 of the 5 that are clearly not zero have the right sign. The other methods' mean errors are PBE0-D3(BJ) 11.1% on 14, r²SCAN-D4 15.0% on 14, B2GP-PLYP-D3(BJ) 5.4% on 14, CCSD(T) 1.2% on 14.", "On 16 measured thresholds of dissociative ionisation (of halomethanes, three hydrides and three carbonyls), ωB97M-V is off by a mean of 0.25 eV (2.1%), which passes the limit of 3% that was set beforehand, as do its trends. It had no case like this one, so this counts as unchecked.", "Vertical affinities and the other thresholds have no check of their own."], "check_of_the_search": "120 of these molecules, of up to 25 atoms, were drawn at random and calculated again from other starts, with twice the search. Of 63 main-group ones, 59 kept their ionisation energies and adiabatic affinity within 0.05 eV (about 0.5% of an ionisation energy), and in 1 a value changed by over 0.2 eV or only one search found the ion. Of 57 with a transition metal, 54 kept their ionisation energies and adiabatic affinity within 0.05 eV (about 0.5% of an ionisation energy), and in none a value changed by over 0.2 eV or only one search found the ion.", "check_in_a_second_code": "Psi4 1.11 repeated ωB97M-V's single points for 56 small molecules drawn at random, from its own first guess and with no search for the electronic state. Of 99 adiabatic ionisation energies and affinities, 88 agree within 0.02 eV (about 0.2% of an ionisation energy, or 1% of an affinity), and 9 differ by over 0.1 eV. In 8 of those Psi4's total energies are the higher, as they would be if it stopped in a higher state. The median difference is 0.3 meV. ", "doubts": ["One determinant may give only part of the spin–orbit lowering of the free La, so thresholds that produce it may be too high.", "One determinant may give only part of the spin–orbit lowering of the free La⁺, so thresholds that produce it may be too high.", "One determinant may give only part of the spin–orbit lowering of the free La⁻, so thresholds that produce it may be too high.", "Some of these results are doubtful; see the notes after them."], "ionisation": {"vertical_ionisation_energy": {"eV": {"ωB97M-V": 5.5, "PBE0-D3(BJ)": 5.58, "r²SCAN-D4": 5.65, "B2GP-PLYP-D3(BJ)": 5.58, "CCSD(T)": 5.62}, "agreement": "They agree on its sign, and span 0.15 eV (3% of ωB97M-V's).", "of_which_eV": {"spin–orbit": 0.02}}, "adiabatic_ionisation_energy": {"eV": {"ωB97M-V": 5.48, "PBE0-D3(BJ)": 5.56, "r²SCAN-D4": 5.63, "B2GP-PLYP-D3(BJ)": 5.56, "CCSD(T)": 5.6}, "agreement": "They agree on its sign, and span 0.15 eV (3% of ωB97M-V's).", "of_which_eV": {"zero-point": 0.01, "spin–orbit": 0.0}}, "the_ion's_relaxation_from_the_neutral's_structure_in_ωB97M-V_eV": -0.01, "the_orbital_that_is_emptied_in_ωB97M-V": {"percent_on": {"La 6s": 71, "La 5d": 24, "beyond the free atoms' filled and partly filled shells": 5}, "rms_radius_Å": 2.3, "note": "One of the two states is a broken-symmetry singlet, which can make this orbital too local.", "without_that_electron_it_is_a": "doublet"}}, "attachment": {"vertical_electron_affinity": {"eV": {"ωB97M-V": 0.56, "PBE0-D3(BJ)": 0.66, "r²SCAN-D4": 0.67, "B2GP-PLYP-D3(BJ)": 0.56, "CCSD(T)": 0.75}, "agreement": "They agree on its sign, and span 0.19 eV (34% of ωB97M-V's).", "of_which_eV": {"spin–orbit": 0.08}}, "adiabatic_electron_affinity": {"eV": {"ωB97M-V": 0.6, "PBE0-D3(BJ)": 0.68, "r²SCAN-D4": 0.69, "B2GP-PLYP-D3(BJ)": 0.59, "CCSD(T)": 0.78}, "agreement": "They agree on its sign, and span 0.19 eV (32% of ωB97M-V's).", "of_which_eV": {"zero-point": 0.02, "spin–orbit": 0.08}}, "anion's_vertical_detachment_energy": {"eV": {"ωB97M-V": 0.67, "PBE0-D3(BJ)": 0.74, "r²SCAN-D4": 0.74, "B2GP-PLYP-D3(BJ)": 0.65, "CCSD(T)": 0.85}, "agreement": "They agree on its sign, and span 0.20 eV (30% of ωB97M-V's).", "of_which_eV": {"spin–orbit": 0.08}}, "the_ion's_relaxation_from_the_neutral's_structure_in_ωB97M-V_eV": -0.02, "the_extra_electron's_orbital_in_the_relaxed_anion_in_ωB97M-V": {"percent_on": {"La 5d": 83, "La 6s": 9, "beyond the free atoms' filled and partly filled shells": 8}, "rms_radius_Å": 2.0, "note": "One of the two states is a broken-symmetry singlet, which can make this orbital too local.", "without_that_electron_it_is_a": "singlet"}}, "breaking": {"a_threshold_is": "The least energy that an electron has to bring, for two parts at rest in their lowest forms. An ion can appear later than that, since no barrier or rate of breaking is calculated, and attachment happens only at the molecule's resonances, which aren't calculated either. A negative threshold means that the step gives out energy. To break a bond into neutrals or an ion pair, an electron usually has to excite the molecule first, which can take several eV more than the energy given. Only the breaks that are listed were calculated, and another, such as one within a ligand or the loss of H2 or HX, may need less.", "breaks": [{"parts": [{"species": "La", "name": "lanthanum atom", "spins": {"La": "doublet", "La⁺": "triplet", "La⁻": "triplet"}, "in_ωB97M-V_eV": {"adiabatic ionisation energy": 5.5, "adiabatic electron affinity": 0.22}}, {"species": "H", "name": "hydrogen atom", "spins": {"H": "doublet", "H⁺": "singlet", "H⁻": "singlet"}, "in_ωB97M-V_eV": {"adiabatic ionisation energy": 13.45, "adiabatic electron affinity": 0.76}}], "thresholds": [{"bond dissociation energy at 0 K": "LaH → La + H", "eV": {"ωB97M-V": 2.69, "PBE0-D3(BJ)": 2.61, "r²SCAN-D4": 2.63, "B2GP-PLYP-D3(BJ)": 2.59, "CCSD(T)": 2.62}, "agreement": "They agree on its sign, and span 0.10 eV (4% of ωB97M-V's).", "of_which_eV": {"zero-point": -0.09, "spin–orbit": -0.11}}, {"dissociative ionisation": "e⁻ + LaH → La⁺ + H + 2 e⁻", "eV": {"ωB97M-V": 8.19, "PBE0-D3(BJ)": 8.11, "r²SCAN-D4": 8.16, "B2GP-PLYP-D3(BJ)": 8.18, "CCSD(T)": 8.29}, "agreement": "They agree on its sign, and span 0.18 eV (2% of ωB97M-V's).", "of_which_eV": {"zero-point": -0.09, "spin–orbit": -0.03}, "dissociation_energy_of_LaH⁺_into_these_in_ωB97M-V_eV": 2.71}, {"dissociative ionisation": "e⁻ + LaH → La + H⁺ + 2 e⁻", "eV": {"ωB97M-V": 16.14, "PBE0-D3(BJ)": 16.24, "r²SCAN-D4": 16.24, "B2GP-PLYP-D3(BJ)": 16.17, "CCSD(T)": 16.22}, "agreement": "They agree on its sign, and span 0.10 eV (1% of ωB97M-V's).", "of_which_eV": {"zero-point": -0.09, "spin–orbit": -0.11}, "dissociation_energy_of_LaH⁺_into_these_in_ωB97M-V_eV": 10.67}, {"dissociative attachment": "e⁻ + LaH → La⁻ + H", "eV": {"ωB97M-V": 2.48, "PBE0-D3(BJ)": 2.2, "r²SCAN-D4": 2.22, "B2GP-PLYP-D3(BJ)": 2.3, "CCSD(T)": 2.22}, "agreement": "They agree on its sign, and span 0.28 eV (11% of ωB97M-V's).", "of_which_eV": {"zero-point": -0.09, "spin–orbit": 0.0}, "dissociation_energy_of_LaH⁻_into_these_in_ωB97M-V_eV": 3.08}, {"dissociative attachment": "e⁻ + LaH → La + H⁻", "eV": {"ωB97M-V": 1.93, "PBE0-D3(BJ)": 2.02, "r²SCAN-D4": 1.95, "B2GP-PLYP-D3(BJ)": 2.08, "CCSD(T)": 1.89}, "agreement": "They agree on its sign, and span 0.19 eV (10% of ωB97M-V's).", "of_which_eV": {"zero-point": -0.09, "spin–orbit": -0.11}, "dissociation_energy_of_LaH⁻_into_these_in_ωB97M-V_eV": 2.53}, {"ion pair": "e⁻ + LaH → La⁺ + H⁻ + e⁻", "eV": {"ωB97M-V": 7.43, "PBE0-D3(BJ)": 7.52, "r²SCAN-D4": 7.48, "B2GP-PLYP-D3(BJ)": 7.68, "CCSD(T)": 7.57}, "agreement": "They agree on its sign, and span 0.25 eV (3% of ωB97M-V's).", "of_which_eV": {"zero-point": -0.09, "spin–orbit": -0.03}}]}], "notes": ["In ωB97M-V the lowest dissociative ionisation here is e⁻ + LaH → La⁺ + H + 2 e⁻, at 8.19 eV. It's the lowest in the other methods too.", "In ωB97M-V the lowest dissociative attachment here is e⁻ + LaH → La + H⁻, at 1.93 eV. It's the lowest in the other methods too."]}, "structures": [{"species": "LaH", "spin": "singlet", "⟨S²⟩_in_ωB97M-V": 0.3, "spins_relaxed": ["singlet", "triplet"], "electronic_energies_of_other_low_spins_over_this_one_eV": {"triplet": {"ωB97M-V": 0.2, "PBE0-D3(BJ)": 0.02, "r²SCAN-D4": 0.0, "B2GP-PLYP-D3(BJ)": 0.13}}, "starts_relaxed": {"by the learned potential": 18, "by DFT": 6}, "in_ωB97X-D3(BJ)": {"parts": [{"part": "La", "count": 1, "Hirshfeld_charge_e": 0.26, "Hirshfeld_spin": 0.0}, {"part": "H", "count": 1, "distances_Å": {"La–H": 2.074}, "Hirshfeld_charge_e": -0.26, "Hirshfeld_spin": 0.0}], "zero_point_energy_eV": 0.088, "harmonic_wavenumbers_cm⁻¹": "1419", "atoms_Å": "La 0.000 0.000 0.000; H -1.710 0.408 1.101"}}, {"species": "LaH⁺", "spin": "doublet", "⟨S²⟩_in_ωB97M-V": 0.75, "starts_relaxed": {"by DFT": 4}, "in_ωB97X-D3(BJ)": {"parts": [{"part": "La", "count": 1, "Hirshfeld_charge_e": 1.22, "Hirshfeld_spin": 1.0}, {"part": "H", "count": 1, "distances_Å": {"La–H": 2.042}, "Hirshfeld_charge_e": -0.22, "Hirshfeld_spin": 0.0}], "zero_point_energy_eV": 0.096, "harmonic_wavenumbers_cm⁻¹": "1551", "atoms_Å": "La 0.000 0.000 0.000; H -1.701 0.435 1.043"}}, {"species": "LaH⁻", "spin": "doublet", "⟨S²⟩_in_ωB97M-V": 0.76, "spins_relaxed": ["doublet", "quartet"], "starts_relaxed": {"by DFT": 8}, "in_ωB97X-D3(BJ)": {"parts": [{"part": "La", "count": 1, "Hirshfeld_charge_e": -0.67, "Hirshfeld_spin": 1.0}, {"part": "H", "count": 1, "distances_Å": {"La–H": 2.205}, "Hirshfeld_charge_e": -0.33, "Hirshfeld_spin": 0.0}], "zero_point_energy_eV": 0.071, "harmonic_wavenumbers_cm⁻¹": "1150", "atoms_Å": "La 0.000 0.000 0.000; H -1.815 0.421 1.179"}}], "notes_on_the_results": {"doubts": ["The spin–orbit shift, which is only rough for a transition metal's ions, is 0.11 eV for e⁻ + LaH → La + H⁻ (and over 0.1 eV for 2 more thresholds).", "In ωB97M-V, LaH is a mixture of spins (⟨S²⟩ is 0.30, against 0.00 for a pure singlet), and no energy is corrected for that.", "In the reference determinant of B2GP-PLYP-D3(BJ), LaH⁻ is a mixture of spins (⟨S²⟩ is 1.10, against 0.75 for a pure doublet), which makes B2GP-PLYP-D3(BJ) less sure.", "In the reference determinant of CCSD(T), La is a mixture of spins (⟨S²⟩ is 1.19, against 0.75 for a pure doublet), which makes CCSD(T) and B2GP-PLYP-D3(BJ) less sure.", "The lowest state of LaH⁺ at the neutral's structure differs from the neutral's by more than one electron's orbital, so a spectrum's first strong band may be another's.", "In the reference determinant of B2GP-PLYP-D3(BJ), LaH⁻ at the neutral's structure is a mixture of spins (⟨S²⟩ is 1.08, against 0.75 for a pure doublet), which makes B2GP-PLYP-D3(BJ) less sure.", "In ωB97M-V, LaH at the anion's structure is a mixture of spins (⟨S²⟩ is 0.38, against 0.00 for a pure singlet), and no energy is corrected for that."]}, "run_times": ["search over shapes, conformers and spins, with the learned potential OrbMol-v2 (2 atoms): 9 s on 4 vCPUs (AMD EPYC).", "ωB97X-D3(BJ) relaxations of a neutral species, with its vibrations, and its single points in four functionals and with spin–orbit coupling, and its ions at that structure, its Hartree–Fock orbitals and its dipole in small fields, in PySCF, 3 runs (1 to 2 atoms): 6 to 150 s each on 4 vCPUs (AMD EPYC, Intel Xeon).", "CCSD(T) in a quadruple-zeta basis, in PySCF, 9 runs (1 to 2 atoms): 4 to 89 s each on 4 vCPUs (AMD EPYC, Intel Xeon).", "ωB97X-D3(BJ) relaxations of a cation, with its vibrations, and its single points in four functionals and with spin–orbit coupling, in PySCF, 3 runs (1 to 2 atoms): 4 to 90 s each on 4 vCPUs (AMD EPYC, Intel Xeon).", "ωB97X-D3(BJ) relaxations of an anion, with its vibrations, and its single points in four functionals and with spin–orbit coupling, in PySCF, 3 runs (1 to 2 atoms): 4 to 178 s each on 4 vCPUs (AMD EPYC).", "a repeat of two charges' ωB97M-V single points, for the orbital between them, in PySCF, 3 runs (2 atoms): 22 s each on 4 vCPUs (AMD EPYC)."]}